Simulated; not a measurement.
{"formula": "Na5LaW4O16", "space_group": "I4_1/a", "property": "effective masses", "method": {"name": "r²SCAN without spin–orbit coupling or phonons, as the bare bands' conductivity masses, averaged over each edge's carriers at 300 K", "program": "The DFT code and BoltzTraP2 26.3.1"}, "notes": ["A carrier's mass is the harmonic mean over directions.", "The distance to the next band is the least at one k-point, among the states within 0.1 eV of the edge.", "A density-of-states mass gives the effective density of states at 300 K, and can lie under the conductivity mass where a band isn't parabolic.", "Spin–orbit coupling on its heavy atoms can change the masses markedly.", "The remaining notes are on the crystal's structure and ground state.", "In a wide-gap oxide of Ti, V, Nb, Ta, Mo or W, the gap in r²SCAN is typically 0 to 15% below the measured edge of absorption, by our tests."], "caution": "Some of these results are doubtful; see the notes after them.", "structure": {"origin_choice": 2, "cell": {"a": 11.637, "c": 11.447}, "sites": [["Na", "4a", 0, 0.25, 0.125], ["Na", "16f", 0.1226, 0.0449, 0.8404], ["La", "4b", 0, 0.25, 0.625], ["W", "16f", 0.0973, 0.0691, 0.3572], ["O", "16f", 0.0268, 0.3989, 0.2727], ["O", "16f", 0.0607, 0.3677, 0.7972], ["O", "16f", 0.086, 0.4358, 0.5624], ["O", "16f", 0.183, 0.4663, 0.9877]], "relaxed_in": "r²SCAN", "starting_structure": "a calculated one from the Materials Project"}, "values": {"electron_mass_mₑ": 7.0, "electron_masses_by_direction_mₑ": {"in the ab plane": 6.1, "along c": 10}, "electron_density_of_states_mass_mₑ": 5.3, "effective_density_of_conduction_states_at_300_K_per_cm3": 3e+20, "conduction_bottom_at": "Γ", "distance_to_the_next_conduction_band_eV": 0.01, "hole_mass_mₑ": 13, "hole_masses_by_direction_mₑ": {"in the ab plane": 15, "along c": 10}, "hole_density_of_states_mass_mₑ": 15, "effective_density_of_valence_states_at_300_K_per_cm3": 1.4e+21, "valence_top_at": "Γ", "distance_to_the_next_valence_band_eV": 0.0}, "ground_state": {"method": "r²SCAN", "program": "dft", "energy_above_hull_meV_per_atom": 8, "magnetic_order": "none"}, "notes_on_the_results": {"notes": ["Two bands meet at the valence top, to within 5 meV."], "on_the_method": {"known_error": "We have no test on bands as narrow as its electrons' and holes', whose masses depend strongly on the functional, and whose real carriers often hop as small polarons."}}, "run_times": {"this_property": ["r²SCAN single point with band energies, 6 runs (52 atoms, 16 k-points): from 12 s (bands at 1 k-point) to 3.9 min (bands at 320 k-points) on 16 vCPUs (AMD EPYC), summing to 9.1 min.", "BoltzTraP2, band interpolation and Boltzmann transport (52 atoms, 34 bands, 118 irreducible k-points): 5 s on 4 vCPUs (AMD EPYC).", "Together these used 2.4 vCPU-hours."]}}